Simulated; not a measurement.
{"material": "amorphous SiO₂/largely crystalline HfO₂ with an oxide layer of 50% Be and 50% Mg, at 10.9×10¹⁴ cations/cm²", "family": "thinner and thicker dipole layers between amorphous silica and largely crystalline hafnia", "design": {"dopant": "Be", "codopant": "Mg", "share": 50, "cations": 12}, "added_cations_1e14_per_cm2": {"Be": 5.44, "Mg": 5.44}, "method": "Learned potentials made this structure. NEP89 quenched the two films, and PET-MAD relaxed them, and then, with every mass set to 25 u, melted the middle of the stack at 5000 K, held it at 3200 K for 4.5 ps, cooled it to 1400 K in 9 ps and then to 100 K, and relaxed it. r²SCAN at 500 eV (PAW, Γ point, dipole correction) then relaxed it for up to 12 steps, towards 0.12 eV/Å. Atoms tagged 0 stayed where the potentials put them, and those tagged 2 moved as one body. The undoped stacks' and crystalline oxides' values were calculated beforehand in the DFT code, with the same PAW files. A threshold shift is the vacuum step of a blank, which is the same stack with a layer of HfO₂, less this stack's. The blank's layer has as many cations as this one. What HSE06 adds to the blank is taken from a blank with eight. No cell was tested for whether bonds still join the silica to the hafnia.", "check_against_measurements": "At this dose the method failed its check. With La, Al and Y, mean shifts from the blank were 0.37 V off, where predicting no shift gives 0.29, though the three came out in the measured order. From the stack with no layer, which wasn't the check's zero, they were 0.20 V off. The measured values were interpolated or scaled from other doses, and the other elements and quantities are unchecked at this one. No measured shift was compared for Be. Measured with Mg alone, in other stacks: −0.2 V (Ritzenthaler et al., ICICDT 2015) and −0.5 V (Sato et al., VLSI Symposium 2008), both at unknown doses.", "limits": "There is no silicon channel, gate metal or fixed charge, and the layer was put at the interface by hand. The potentials have no explicit long-range electrostatics. PET-MAD's energies favour large dipoles more than r²SCAN's do, so it probably exaggerates differences between layers. The slab's free faces can set its gap. The melt's height is fixed by an assumed volume for each oxide, which the added thickness mostly repeats.", "note": "This is one small glass. Its step scatters from glass to glass by 0.6 to 1.2 V, depending on the layer, so only the mean of many is a prediction. A state's shares are as the DFT code divides it among the atoms, and another division would give other shares.", "zero_of_the_shifts": "The blank only adds HfO₂ to HfO₂, which should shift nothing, yet its vacuum step lies 0.41 ± 0.05 V from that of the stack with no layer, for an unknown cause. So the zero of these shifts is unsure by about that much, and those from the blank were mostly more negative than the measured ones. This layer's mean shift is negative from the blank and positive from the stack with no layer, so the calculation doesn't show which way it moves a threshold.", "threshold_shift_of_all_cells_V": {"mean": -0.399, "standard_error": 0.084, "cells": 128, "mean_from_the_stack_with_no_layer": 0.011}, "r2SCAN": {"vacuum_step_hafnia_less_silica_eV": -2.05, "slab_gap_eV": 3.872, "highest_filled_state_shares": {"Si": 0.0, "O": 0.93, "Hf": 0.02, "Mg": 0.02, "Be": 0.03}, "lowest_empty_state_shares": {"Si": 0.0, "O": 0.4, "Hf": 0.59, "Mg": 0.01, "Be": 0.0}, "threshold_shift_V": -0.2, "largest_force_left_eV_per_angstrom": 0.097, "dopants": {"Be": {"effective_coordination_number": 2.88, "oxygen_bond_angstrom": 1.555, "share_of_its_oxygens_on_Si": 0.65, "share_of_its_oxygens_on_Hf": 0.47}, "Mg": {"effective_coordination_number": 4.13, "oxygen_bond_angstrom": 2.032, "share_of_its_oxygens_on_Si": 0.57, "share_of_its_oxygens_on_Hf": 0.57}}, "Si_O_Si_bridges": 37, "oxygens_on_one_Si": 22, "O_O_bonds": 0}, "structure_from_the_learned_potentials": {"cell_angstrom": [10.5, 10.5, 29.0], "elements": "Si O O O O Si Si O O O Si O Si O O Si Si O Si Si O O O O O O O Si O O Si O O O O O O O Si O Si Si O O Si O Si O O O O Si O O O O Si O O O Si O O Si O O Si O O Si Si Si O Hf Hf O O O O O O O O Hf O Hf O O O O O Hf O Hf O Hf O O O O O Hf Hf O O Hf Hf O O O O O Hf Hf O O O O Hf Hf O O O O Hf Hf O O O O Hf Hf O O Hf Hf O Hf Hf O O O Hf O Mg O Be O O O Be O Be Be O O O Mg Be O Mg O Be Mg Mg O Mg O", "tags": "000001011011011100101010101100101100001101100101011011011110000110100100221222121111112221212121122121112212111222111122122112111222222112212211111111111111111111111111", "positions_angstrom": [[2.89, 8.423, 6.051], [7.888, 6.806, 6.4], [8.286, 2.009, 7.378], [9.665, 8.575, 5.903], [4.387, 8.602, 5.476], [3.701, 10.36, 18.158], [6.776, 9.222, 8.933], [4.122, 3.224, 10.158], [10.35, 1.316, 11.612], [8.072, 8.752, 8.069], [2.502, 9.44, 13.973], [8.815, 4.694, 11.156], [1.938, 3.24, 7.118], [7.363, 10.095, 10.185], [8.465, 5.597, 13.638], [8.664, 6.043, 10.148], [1.843, 8.073, 8.592], [3.144, 2.26, 6.639], [7.139, 4.614, 16.336], [1.388, 6.0, 6.593], [6.363, 2.121, 10.767], [4.971, 0.527, 5.886], [4.526, 6.922, 11.517], [1.742, 9.541, 5.694], [7.105, 6.293, 10.57], [8.966, 5.626, 8.588], [9.581, 7.268, 10.573], [7.75, 4.593, 12.536], [0.643, 9.047, 8.051], [0.4, 2.81, 6.814], [0.565, 0.711, 10.24], [2.182, 4.626, 6.356], [2.205, 6.111, 12.189], [8.108, 2.963, 12.804], [7.006, 9.18, 5.641], [5.868, 2.868, 6.33], [1.496, 6.551, 8.125], [10.315, 5.756, 6.296], [2.967, 7.422, 11.568], [5.812, 8.18, 9.703], [8.16, 8.385, 6.475], [7.491, 9.761, 11.806], [0.227, 9.002, 17.621], [10.125, 0.452, 6.424], [8.85, 5.644, 6.964], [2.088, 1.336, 10.176], [0.329, 9.528, 6.514], [2.385, 7.857, 10.114], [4.987, 1.571, 8.39], [9.077, 9.466, 12.085], [6.643, 8.405, 12.175], [9.874, 1.693, 7.395], [0.497, 9.648, 10.461], [7.88, 6.016, 16.74], [2.157, 7.042, 5.616], [7.116, 0.555, 12.704], [5.999, 7.368, 11.054], [1.693, 3.67, 11.23], [2.826, 8.694, 12.549], [5.635, 9.435, 7.806], [4.702, 1.822, 6.797], [6.578, 3.609, 8.692], [3.113, 8.473, 7.668], [1.94, 4.569, 12.61], [0.306, 6.122, 15.006], [1.97, 3.516, 8.703], [2.546, 2.897, 10.066], [10.328, 1.296, 8.88], [8.047, 4.34, 6.5], [5.534, 2.639, 9.539], [7.188, 3.207, 7.222], [5.518, 9.542, 6.193], [3.457, 2.131, 21.696], [10.456, 0.66, 23.089], [1.108, 5.157, 16.421], [6.952, 2.13, 21.701], [5.202, 4.618, 23.466], [5.208, 7.059, 23.517], [8.129, 3.34, 15.962], [5.208, 9.867, 23.462], [8.949, 9.049, 19.657], [8.88, 0.99, 16.514], [5.113, 5.962, 19.356], [1.846, 7.588, 18.262], [4.939, 0.255, 19.181], [10.401, 5.017, 19.448], [10.454, 4.658, 21.509], [10.451, 7.382, 21.704], [10.462, 9.909, 21.505], [10.331, 1.429, 18.735], [1.709, 9.864, 23.46], [3.405, 4.844, 19.352], [3.454, 4.659, 21.511], [1.616, 2.27, 17.812], [10.455, 2.133, 21.703], [8.758, 2.432, 17.898], [5.772, 2.284, 14.515], [3.455, 7.379, 21.706], [8.703, 4.618, 23.465], [10.472, 3.854, 17.689], [6.959, 7.378, 21.698], [5.318, 2.146, 18.358], [6.86, 5.083, 19.508], [1.564, 3.54, 19.762], [1.709, 1.806, 23.513], [3.458, 0.66, 23.088], [7.657, 1.531, 14.795], [8.701, 7.062, 23.524], [1.798, 6.105, 19.711], [3.136, 8.591, 15.185], [8.723, 3.635, 19.751], [3.461, 9.904, 21.506], [6.955, 5.912, 23.093], [8.703, 3.248, 21.991], [1.929, 3.402, 16.077], [3.588, 8.786, 17.709], [3.527, 3.189, 18.143], [7.212, 1.449, 18.676], [6.954, 0.662, 23.092], [8.704, 8.498, 21.989], [8.531, 6.216, 19.362], [1.702, 4.614, 23.465], [8.709, 9.871, 23.457], [4.177, 0.892, 16.941], [0.197, 10.072, 19.411], [1.704, 8.495, 21.989], [7.084, 8.852, 17.889], [6.638, 0.043, 15.582], [0.131, 6.449, 17.847], [5.203, 1.811, 23.519], [5.204, 3.25, 21.991], [5.208, 8.496, 21.99], [1.699, 7.056, 23.519], [6.955, 9.908, 21.508], [10.45, 5.91, 23.094], [8.747, 7.767, 17.784], [8.666, 8.588, 15.891], [1.706, 3.248, 21.989], [3.452, 5.91, 23.096], [6.608, 3.919, 17.774], [8.703, 1.811, 23.518], [6.956, 4.656, 21.51], [10.208, 10.14, 15.674], [1.134, 1.003, 16.225], [2.201, 2.051, 14.727], [9.423, 0.71, 14.08], [9.932, 8.688, 10.96], [3.024, 3.826, 13.544], [3.151, 0.461, 14.034], [0.875, 9.575, 14.089], [6.848, 9.149, 16.308], [2.731, 5.95, 17.369], [9.896, 0.2, 12.708], [7.074, 1.962, 12.032], [1.604, 8.695, 19.895], [2.274, 0.472, 18.708], [6.04, 5.056, 15.28], [7.009, 10.098, 19.388], [10.013, 5.487, 13.906], [0.39, 4.393, 13.162], [10.023, 3.215, 11.842], [5.298, 3.41, 19.928], [4.304, 8.309, 16.094], [7.08, 6.857, 14.967], [5.05, 3.998, 13.884], [6.19, 4.744, 12.505], [4.856, 0.624, 15.033], [5.76, 8.111, 15.733]]}, "structure_after_r2SCAN": {"cell_angstrom": [10.5, 10.5, 29.0], "elements": "Si O O O O Si Si O O O Si O Si O O Si Si O Si Si O O O O O O O Si O O Si O O O O O O O Si O Si Si O O Si O Si O O O O Si O O O O Si O O O Si O O Si O O Si O O Si Si Si O Hf Hf O O O O O O O O Hf O Hf O O O O O Hf O Hf O Hf O O O O O Hf Hf O O Hf Hf O O O O O Hf Hf O O O O Hf Hf O O O O Hf Hf O O O O Hf Hf O O Hf Hf O Hf Hf O O O Hf O Mg O Be O O O Be O Be Be O O O Mg Be O Mg O Be Mg Mg O Mg O", "tags": "000001011011011100101010101100101100001101100101011011011110000110100100221222121111112221212121122121112212111222111122122112111222222112212211111111111111111111111111", "positions_angstrom": [[2.89, 8.423, 6.051], [7.888, 6.806, 6.4], [8.286, 2.009, 7.378], [9.665, 8.575, 5.903], [4.387, 8.602, 5.476], [3.844, 10.565, 18.004], [6.776, 9.222, 8.933], [4.14, 3.278, 10.125], [10.407, 1.352, 11.534], [8.072, 8.752, 8.069], [2.619, 9.447, 13.919], [8.912, 4.729, 11.102], [1.938, 3.24, 7.118], [7.367, 10.109, 10.168], [8.562, 5.647, 13.536], [8.762, 6.091, 10.127], [1.843, 8.073, 8.592], [3.144, 2.26, 6.639], [7.276, 4.792, 16.125], [1.388, 6.0, 6.593], [6.319, 2.095, 10.768], [4.971, 0.527, 5.886], [4.592, 6.882, 11.506], [1.742, 9.541, 5.694], [7.223, 6.391, 10.539], [8.966, 5.626, 8.588], [9.73, 7.274, 10.552], [7.837, 4.63, 12.453], [0.643, 9.047, 8.051], [0.4, 2.81, 6.814], [0.63, 0.716, 10.19], [2.182, 4.626, 6.356], [2.246, 6.118, 12.143], [8.178, 2.994, 12.713], [7.006, 9.18, 5.641], [5.868, 2.868, 6.33], [1.496, 6.551, 8.125], [10.315, 5.756, 6.296], [3.042, 7.413, 11.531], [5.805, 8.207, 9.726], [8.16, 8.385, 6.475], [7.528, 9.781, 11.777], [0.342, 9.202, 17.417], [10.125, 0.452, 6.424], [8.85, 5.644, 6.964], [2.156, 1.33, 10.126], [0.329, 9.528, 6.514], [2.432, 7.841, 10.096], [4.987, 1.571, 8.39], [9.123, 9.496, 12.018], [6.704, 8.415, 12.182], [9.874, 1.693, 7.395], [0.594, 9.66, 10.458], [8.004, 6.178, 16.595], [2.157, 7.042, 5.616], [7.172, 0.58, 12.676], [6.054, 7.373, 11.053], [1.713, 3.66, 11.193], [2.955, 8.685, 12.512], [5.635, 9.435, 7.806], [4.702, 1.822, 6.797], [6.578, 3.609, 8.692], [3.113, 8.473, 7.668], [2.003, 4.575, 12.544], [0.425, 6.261, 14.806], [1.97, 3.516, 8.703], [2.583, 2.896, 10.036], [10.328, 1.296, 8.88], [8.047, 4.34, 6.5], [5.536, 2.644, 9.528], [7.188, 3.207, 7.222], [5.518, 9.542, 6.193], [3.618, 2.426, 21.454], [10.617, 0.956, 22.847], [1.278, 5.334, 16.209], [7.113, 2.426, 21.458], [5.362, 4.913, 23.223], [5.368, 7.355, 23.274], [8.279, 3.527, 15.759], [5.369, 10.163, 23.22], [9.095, 9.291, 19.451], [9.036, 1.167, 16.372], [5.281, 6.2, 19.116], [1.995, 7.801, 18.041], [5.095, 0.478, 18.998], [10.562, 5.255, 19.211], [10.614, 4.954, 21.266], [10.612, 7.677, 21.461], [10.622, 10.205, 21.262], [10.486, 1.674, 18.56], [1.87, 10.16, 23.217], [3.572, 5.086, 19.097], [3.614, 4.955, 21.268], [1.772, 2.474, 17.616], [10.615, 2.429, 21.46], [8.912, 2.647, 17.7], [5.901, 2.424, 14.39], [3.615, 7.675, 21.464], [8.863, 4.914, 23.222], [10.625, 4.068, 17.465], [7.119, 7.673, 21.455], [5.468, 2.354, 18.142], [7.02, 5.314, 19.242], [1.724, 3.792, 19.529], [1.869, 2.102, 23.27], [3.618, 0.956, 22.845], [7.794, 1.665, 14.688], [8.861, 7.358, 23.281], [1.952, 6.348, 19.502], [3.169, 8.558, 15.155], [8.869, 3.882, 19.522], [3.621, 10.2, 21.263], [7.116, 6.207, 22.85], [8.864, 3.544, 21.749], [2.077, 3.562, 15.882], [3.762, 8.986, 17.584], [3.678, 3.388, 17.944], [7.364, 1.674, 18.477], [7.114, 0.958, 22.849], [8.865, 8.793, 21.746], [8.706, 6.453, 19.174], [1.863, 4.91, 23.222], [8.869, 10.166, 23.214], [4.27, 1.087, 16.766], [0.348, 10.31, 19.187], [1.864, 8.791, 21.746], [7.186, 8.981, 17.756], [6.756, 0.226, 15.548], [0.293, 6.658, 17.612], [5.363, 2.107, 23.276], [5.364, 3.546, 21.748], [5.368, 8.792, 21.747], [1.859, 7.352, 23.276], [7.116, 10.203, 21.265], [10.61, 6.206, 22.852], [8.884, 7.969, 17.62], [8.732, 8.742, 15.726], [1.866, 3.544, 21.746], [3.612, 6.205, 22.853], [6.735, 4.091, 17.545], [8.863, 2.106, 23.276], [7.116, 4.951, 21.267], [10.342, 10.279, 15.533], [1.264, 1.157, 16.056], [2.347, 2.118, 14.577], [9.522, 0.804, 13.947], [10.024, 8.702, 10.945], [3.133, 3.835, 13.42], [3.296, 0.455, 13.968], [1.002, 9.627, 14.016], [6.968, 9.296, 16.178], [2.905, 6.126, 17.19], [9.907, 0.274, 12.577], [7.079, 1.991, 12.008], [1.744, 8.922, 19.655], [2.41, 0.678, 18.533], [6.161, 5.247, 15.093], [7.164, 10.326, 19.16], [10.108, 5.547, 13.775], [0.47, 4.379, 13.136], [10.106, 3.238, 11.759], [5.463, 3.659, 19.69], [4.429, 8.408, 15.991], [7.216, 7.061, 14.796], [5.14, 4.12, 13.766], [6.285, 4.792, 12.363], [5.004, 0.751, 14.894], [5.875, 8.289, 15.573]]}, "run_times": ["melt and quench of 2 cells with the learned potential PET-MAD, 64 runs (168 atoms): 2,767 to 6,503 s each on 4 vCPUs (AMD EPYC, Intel Xeon).", "r²SCAN relaxation, 128 runs (168 atoms): 121 to 727 s each on 16 vCPUs (AMD EPYC, Intel Xeon).", "HSE06 single point, 4 runs (168 atoms): 395 to 955 s each on 16 vCPUs (AMD EPYC, Intel Xeon)."]}